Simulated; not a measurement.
{"formula": "La2Ni2Ge", "space_group": "Immm", "property": "orbital make-up of the electronic states", "method": {"name": "r²SCAN, with Löwdin's projections of the states", "program": "our DFT code", "known_error": "In our tests on 61 crystals, our DFT code and VASP agreed within 0.05 eV on a centre and 1 point on a share nine times in ten, but another choice of orbitals often changes a share by 10 to 60% of itself, and typically moves a centre by 0.1 eV, or by 0.3 for an early metal's d and 0.7 for a metal's p."}, "notes": ["Our DFT code projects the states on free atoms' orbitals, made orthogonal by Löwdin's method, and our own script averages over energy, so counts and shares are approximate.", "A shell's centre is the mean energy of the middle 80% of its filled states, over all its element's atoms, and its marks are the means around their 10% and 90% points. Its count includes its share of the bonds, so a formally empty shell has one too.", "Energies are from the Fermi level, and states are counted down to −12 eV, or −17 for La 5d, Ge 4s and Ge 4p. A shell may have gaps between its marks, so its centre is a mean and needn't be a level. Weight in a distant band can pull a mark far out, and the centre too.", "Densities of states are of both spins, and are converged to about 5%, except beside narrow peaks and in dips. Those at the Fermi level are averaged over about 0.1 eV, so beside a steep edge they take in its tail.", "The rest of the states lies in shells that aren't named, such as most elements' outer s, or in no orbital, as between the atoms. Most metals' empty p shells aren't projected on, so their neighbours' counts and shares take in part of that weight.", "The d shell of La is wide enough to take in part of the neighbours' states, so its weight in the filled states and at the Fermi level can be too high.", "The f shell of La is empty in the free atom, so its count is mixed in from other states, and its weight in the filled states and at the Fermi level depends much on the projection."], "structure": {"cell": {"a": 4.352, "b": 5.407, "c": 8.584}, "sites": [["La", "4i", 0, 0, 0.2986], ["Ni", "4g", 0, 0.2602, 0], ["Ge", "2b", 0, 0.5, 0.5]], "relaxed_in": "r²SCAN", "starting_structure": "a calculated one from the Alexandria database"}, "values": {"filled_shells": {"La 5d": {"electrons_per_atom": 2.3, "centre_eV": -2.35, "lower_mark_eV": -6.0, "upper_mark_eV": -0.5}, "La 4f": {"electrons_per_atom": 0.2, "centre_eV": -1.6, "lower_mark_eV": -3.3, "upper_mark_eV": -0.4}, "Ni 3d": {"electrons_per_atom": 8.9, "centre_eV": -1.87, "lower_mark_eV": -2.8, "upper_mark_eV": -1.0}, "Ge 4s": {"electrons_per_atom": 1.4, "centre_eV": -8.77, "lower_mark_eV": -9.1, "upper_mark_eV": -5.9}, "Ge 4p": {"electrons_per_atom": 3.0, "centre_eV": -2.63, "lower_mark_eV": -4.6, "upper_mark_eV": -0.6}}, "states_at_the_fermi_level_per_eV_per_atom": 0.35, "mean_states_per_eV_per_atom_in_ranges_from_the_fermi_level": {"−1.5 to 0 eV": 1.02, "−0.3 to 0 eV": 0.38, "0 to 0.3 eV": 0.6, "0 to 1.5 eV": 0.83}, "shares_at_the_fermi_level_percent": {"La 5d": 47, "Ni 3d": 28, "Ge 4p": 10, "La 4f": 5, "Ge 4s": 1, "the rest": 9}, "states_at_the_fermi_level_per_eV_per_atom_of_its_element": {"La 5d": 0.41, "La 4f": 0.047, "Ni 3d": 0.25, "Ge 4s": 0.015, "Ge 4p": 0.18}}, "ground_state": {"method": "r²SCAN", "program": "our DFT code", "energy_above_hull_meV_per_atom": 54, "magnetic_order": "none"}, "notes_on_the_results": {"notes": ["Within 1.5 eV of the Fermi level the density of states, per eV and atom and averaged over about 0.1 eV, is highest (1.90) at −1.30 eV. It stays above half of that from −2.83 to −0.78 eV, which reaches beyond those 1.5 eV. Within 1.5 eV of the Fermi level it is lowest (0.31) at −0.05 eV."]}, "run_times": {"this_property": ["Our DFT code, r²SCAN single point with density of states (5 atoms, 9×9×9 k-mesh, 17×17×17 k-mesh for the density of states): 15 s on 16 vCPUs (AMD EPYC)."]}}